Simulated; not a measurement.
{"formula": "MnTiSnO6", "space_group": "P4_2nm", "property": "magnetocrystalline anisotropy and orbital moments", "method": {"name": "r²SCAN with spin–orbit coupling, in the projected form, by second variation, without the spins' canting", "program": "dft", "known_error": "On insulators with first-row d³ or high-spin d⁵ ions in our tests, it missed the measured anisotropy by up to 0.35 meV per magnetic atom. On eight of those in the DFT code, second variation missed by up to 0.13 meV, which was half of that crystal's measured value, and gave the wrong sign for one with a tiny anisotropy. r²SCAN has no unique form for spins that can tilt. On 60 random magnets with small cells, in the DFT code but with older PAW data and coarser k-meshes, the spin–orbit part in its multicollinear form, which we trust less, differed from the projected form's by a median of 21%, and had the other sign for 6."}, "notes": ["Spin–orbit coupling is added to the collinear state by second variation. In r²SCAN the spin moments within atomic spheres are Mn ±2.51 μB. This calculation leaves out the U, so its moments and gap differ from the ground state's. Without spin–orbit coupling, and on a rough k-mesh, the gap is about 1.5 eV.", "The anisotropy is for 0 K, and includes the dipolar energy. We haven't tested the orbital moments against measurements.", "The remaining notes are on the crystal's structure and ground state.", "In our tests on oxides, the gap in r²SCAN with a U missed measured ones by 0.5 eV on average, and was about as often too wide as too narrow.", "r²SCAN+U can choose the wrong magnetic order, or give one to a crystal that really has none."], "caution": "Some of these results are doubtful; see the notes after them.", "values": {"anisotropy_constant_MJ_per_m3": -0.087, "anisotropy_energy_meV_per_magnetic_atom": -0.052, "easy_plane_at_right_angles_to": "c", "direction_is_clear_of_the_known_error": false, "orbital_moments_μB": {"spins along c": {"Mn": -0.015}, "spins along a": {"Mn": -0.016}}}, "structure": {"cell": {"a": 4.589, "c": 9.057}, "sites": [["Mn", "2a", 0, 0, 0], ["Ti", "2a", 0, 0, 0.333], ["Sn", "2a", 0, 0, 0.6662], ["O", "4c", 0.1846, 0.1846, 0.1633], ["O", "4c", 0.1959, 0.1959, 0.8431], ["O", "4c", 0.2052, 0.2052, 0.4931]], "relaxed_in": "r²SCAN+U (U = 1.7 eV on Mn and 1.4 eV on Ti)", "starting_structure": "a calculated one from the Alexandria database"}, "ground_state": {"method": "r²SCAN+U", "program": "dft", "energy_above_hull_meV_per_atom": 44, "magnetic_order": "antiferromagnetic"}, "notes_on_the_results": {"notes": ["In the calculated order, spins are opposed in all of the Mn–Mn pairs at 4.59 Å and in half at 5.57 Å. The real crystal's pattern can be another.", "The spins come out lying in the plane at right angles to c. Along c they cost 0.052 meV per magnetic atom more, so K = −0.087 MJ/m³. In our tests on insulators semilocal functionals have missed by as much as this K, so which direction is easiest is in some doubt.", "In meV per magnetic atom, the energy along a less that along c is made of −0.063 from spin–orbit coupling in second variation and +0.012 from the dipolar fields between the atoms (without a sample's shape). Half the change in each element's spin–orbit energy is Mn −0.055, Ti −0.002, Sn +0.001, O −0.007. That splits what two elements cause together equally between them, and would add up to the first part if second order were exact.", "Orbital moments are means over a site's atoms, projected on orthogonalised (Löwdin) atomic orbitals, in second variation, and positive where parallel to the atom's spin.", "The dipolar part is summed over the spin density of the run without spin–orbit coupling. It leaves out each atom's field on itself, taking an atom to be all the points that lie nearest to it. With touching spheres as the atoms, it would be +0.007 meV per magnetic atom, in place of +0.012.", "In its projected form, r²SCAN sees the spin density only along the direction that is being tested, so a tilt of the spins away from that direction has no exchange field. Symmetry lets the spins cant when they lie along some of these directions. The projected form leaves out the energy of that canting, which can exceed the whole anisotropy, and reverse its sign. Second variation in the multicollinear form, which includes canting but can also give an ion a false anisotropy, above all one of spin ½, would make the whole energy along a less that along c −0.054 meV per magnetic atom, in place of −0.052.", "The finest k-mesh has 256 points, with a smearing of 0.05 eV. The directions are compared by their free energies at that smearing. The PAW data and the cutoff, of 594 eV, are the defaults of the DFT code."]}, "run_times": {"this_property": ["r²SCAN single point (36 atoms, 32 k-points, spin-polarised): 35 s on 8 vCPUs (Intel Xeon).", "NumPy and SciPy, dipolar sum over the spin density: 26 s on 8 vCPUs (Intel Xeon).", "r²SCAN single point with force-theorem magnetic anisotropy, continued from the converged state, 3 runs (36 atoms, 32 k-points, spin-polarised): from 2.4 min to 7.9 min (256-point k-mesh for the non-self-consistent bands) on 8 vCPUs (Intel Xeon), summing to 17 min.", "Together these used 2.4 vCPU-hours."]}}